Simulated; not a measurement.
{"material": "monolayer MoTe₂ on RuO₂(110)", "family": "contacts to monolayer semiconductors", "design": {"channel": "MoTe2", "contact": "RuO2", "face": null}, "system": "monolayer MoTe₂ on RuO₂(110)", "channel": "MoTe₂", "contact": "RuO₂", "contact_structure": "rutile", "contact_face": "(110)", "method": "One unstrained sheet on a slab of the contact, relaxed in r²SCAN+rVV10 by our DFT code, with 0.1 eV of Gaussian smearing, from a structure that the learned potential PET-MAD had chosen and relaxed. The free sheet's HSE06 band edges, with spin–orbit shifts from r²SCAN in VASP, are placed by the electrostatic potential at the sheet's innermost atoms. The values are the cells' weighted mean.", "check_against_measurements": {"summary": "Against published spectra of 18 monolayers on clean conductors (such as those of Bruix et al.), hole barriers were 0.20 eV off (root mean square, and 0.64 at worst), and the change from one channel to another 0.13 eV off, while three monolayer transistors' electron barriers (Xing et al. and Liu et al.) were 0.16 to 0.63 eV under the calculated ones. The change from one contact to another is much less sure: in those spectra it was 0.23 eV off, no better than predicting no change (0.20), and in devices, mostly of thicker flakes that were calculated as one sheet, it was 0.34 eV off against 0.42, a gain that rests on one laboratory's series, with only 5 of 14 large calculated changes measured at half their size or more. One more measured contact gave no result, as its relaxation didn't settle. A later comparison, with one spectrum each of MoSSe, WSSe, PtTe₂, phosphorene, arsenene and PbI₂ (such as that of Sakano et al.), was worse: their hole barriers were 0.38 eV off (0.73 for phosphorene), and a change of channel 0.41 eV, against 0.73 for predicting none. Beyond those, only the dichalcogenides of Mo and W, PtSe₂, InSe and GaSe were compared. The other properties, the metallic compounds and most of the other contacts weren't.", "properties": {"electron barrier": {"bar": "missed, with an error of 0.23 eV in a change of contact in spectra, against 0.20 for predicting no change, though it met the bar in devices and, over all the spectra, for a change of channel", "least_change_taken_as_resolved": "0.45 eV"}, "hole barrier": {"bar": "missed, with an error of 0.23 eV in a change of contact in spectra, against 0.20 for predicting no change, though it met the bar in devices and, over all the spectra, for a change of channel", "least_change_taken_as_resolved": "0.45 eV"}}, "failed": {"a barrier's change between two contacts, against spectra": "an error in a change of 0.23 eV, against a bar of 0.40 and 0.20 for predicting no change, though it beat that against devices"}}, "limits": "This is an ideal, clean and static contact to an undoped sheet, unlike a metal that is evaporated straight onto one. The free sheet's edges are moved rigidly, which leaves out the contact's screening of the gap and the mixing of their states. Barriers read from transistors can be far lower. Only pure Fe, Co and Ni have spin, and no charge density wave is looked for, though a contact's free top layer can relax into one. The sheet can shift one thin slab's work function by up to about 0.3 eV.", "definitions": "The electron barrier is the sheet's conduction edge less the Fermi level, and the hole barrier the Fermi level less its valence edge. The spacing is between the two facing planes of atoms. The work of separation parts the two without letting either relax.", "free_sheet": {"structure": "2H", "lattice_A": [3.539, 3.539], "ionisation_energy_eV": 5.079, "electron_affinity_eV": 3.703}, "values": {"electron_barrier_eV": 1.061, "hole_barrier_eV": 0.314, "work_function_of_slab_underside_eV": 5.468, "vacuum_level_change_on_adding_sheet_eV": -0.729, "rigid_work_of_separation_J_per_m2": 0.523, "spacing_between_outer_planes_A": 2.334}, "cells": [{"contact_thickness": "9 planes", "contact_strains": [-0.013, -0.0194], "area_A2": 75.92, "weight": 0.5, "values": {"electron_barrier_eV": 0.988, "hole_barrier_eV": 0.388, "work_function_of_slab_underside_eV": 5.471, "vacuum_level_change_on_adding_sheet_eV": -0.813, "rigid_work_of_separation_J_per_m2": 0.546, "spacing_between_outer_planes_A": 2.272}, "largest_force_eV_per_A": 0.052, "structure_from_learned_potential": {"cell_A": [[-0.0, 6.129, 0.0], [-12.386, -3.065, 0.0], [0.0, 0.0, 28.813]], "symbols": ["Mo", "Te", "Te", "Mo", "Te", "Te", "Mo", "Te", "Te", "Mo", "Te", "Te", "Mo", "Te", "Te", "Mo", "Te", "Te", "Mo", "Te", "Te", "O", "O", "O", "O", "O", "O", "O", "O", "O", "O", "O", "O", "Ru", "Ru", "Ru", "Ru", "Ru", "Ru", "Ru", "Ru", "O", "O", "O", "O", "O", "O", "O", "O", "O", "O", "O", "O", "O", "O", "O", "O", "Ru", "Ru", "Ru", "Ru", "Ru", "Ru", "Ru", "Ru", "O", "O", "O", "O", "O", "O", "O", "O", "O", "O", "O", "O", "O", "O", "O", "O", "Ru", "Ru", "Ru", "Ru", "Ru", "Ru", "Ru", "Ru", "O", "O", "O", "O"], "positions_A": [[-18.777, 2.461, 20.013], [-18.773, 4.518, 21.793], [-18.783, 4.519, 18.252], [-15.242, 2.482, 20.009], [-15.234, 4.516, 21.804], [-15.23, 4.515, 18.179], [-16.993, 5.544, 20.006], [-17.002, 7.58, 21.802], [-17.006, 7.584, 18.201], [-11.695, 2.465, 20.011], [-11.695, 4.516, 21.794], [-11.682, 4.519, 18.241], [-13.474, 5.537, 20.006], [-13.47, 7.58, 21.797], [-13.476, 7.583, 18.22], [-8.176, 2.481, 20.015], [-8.156, 4.514, 21.81], [-8.152, 4.516, 18.196], [-9.914, 5.548, 20.017], [-9.929, 7.581, 21.813], [-9.934, 7.582, 18.188], [-0.01, -0.0, 15.734], [-6.19, -0.002, 15.728], [0.002, 3.062, 15.733], [-6.198, 3.063, 15.738], [-1.916, 4.596, 14.583], [-8.11, -1.533, 14.569], [-1.914, 1.533, 14.557], [-8.107, 1.531, 14.571], [-10.475, 1.532, 14.561], [-4.281, 4.595, 14.578], [-10.476, -1.535, 14.577], [-4.284, 1.532, 14.565], [-0.001, 4.596, 14.573], [-6.198, -1.536, 14.579], [-0.006, 1.53, 14.567], [-6.196, 1.532, 14.565], [-3.098, 0.0, 14.443], [-9.293, -0.001, 14.441], [-3.098, 3.064, 14.443], [-9.292, 3.063, 14.439], [0.0, 0.0, 13.281], [-6.193, 0.0, 13.281], [0.0, 3.065, 13.281], [-6.193, 3.065, 13.281], [-9.289, 3.065, 12.565], [-3.096, 0.0, 12.565], [-9.289, 0.0, 12.565], [-3.096, 3.065, 12.565], [-11.181, 1.532, 11.33], [-4.988, 4.597, 11.33], [-11.181, -1.532, 11.33], [-4.988, 1.532, 11.33], [-7.398, 1.532, 11.33], [-1.205, 4.597, 11.33], [-7.398, -1.532, 11.33], [-1.205, 1.532, 11.33], [-9.289, 1.532, 11.328], [-3.096, 4.597, 11.328], [-9.289, -1.532, 11.328], [-3.096, 1.532, 11.328], [0.0, 0.0, 11.328], [-6.193, 0.0, 11.328], [0.0, 3.065, 11.328], [-6.193, 3.065, 11.328], [-9.289, 3.065, 10.057], [-3.096, 0.0, 10.057], [-9.289, 0.0, 10.057], [-3.096, 3.065, 10.057], [-6.193, 3.065, 9.411], [0.0, 0.0, 9.411], [-6.193, 0.0, 9.411], [0.0, 3.065, 9.411], [-8.084, 1.532, 8.07], [-1.891, 4.597, 8.07], [-8.084, -1.532, 8.07], [-1.891, 1.532, 8.07], [-4.301, 1.532, 8.07], [-10.494, 1.532, 8.07], [-4.301, 4.597, 8.07], [-10.494, -1.532, 8.07], [-6.193, 1.532, 8.138], [0.0, 4.597, 8.138], [-6.193, -1.532, 8.138], [0.0, 1.532, 8.138], [-9.289, 3.065, 8.138], [-3.096, 0.0, 8.138], [-9.289, 0.0, 8.138], [-3.096, 3.065, 8.138], [-6.193, 3.065, 7.0], [0.0, 0.0, 7.0], [-6.193, 0.0, 7.0], [0.0, 3.065, 7.0]]}, "structure_after_dft": {"cell_A": [[-0.0, 6.129, 0.0], [-12.386, -3.065, 0.0], [0.0, 0.0, 28.813]], "symbols": ["Mo", "Te", "Te", "Mo", "Te", "Te", "Mo", "Te", "Te", "Mo", "Te", "Te", "Mo", "Te", "Te", "Mo", "Te", "Te", "Mo", "Te", "Te", "O", "O", "O", "O", "O", "O", "O", "O", "O", "O", "O", "O", "Ru", "Ru", "Ru", "Ru", "Ru", "Ru", "Ru", "Ru", "O", "O", "O", "O", "O", "O", "O", "O", "O", "O", "O", "O", "O", "O", "O", "O", "Ru", "Ru", "Ru", "Ru", "Ru", "Ru", "Ru", "Ru", "O", "O", "O", "O", "O", "O", "O", "O", "O", "O", "O", "O", "O", "O", "O", "O", "Ru", "Ru", "Ru", "Ru", "Ru", "Ru", "Ru", "Ru", "O", "O", "O", "O"], "positions_A": [[-18.664, 1.272, 19.98], [-18.664, 3.419, 21.704], [-18.668, 3.422, 18.356], [-15.179, 1.433, 20.022], [-15.108, 3.444, 21.827], [-15.136, 3.396, 18.115], [-16.801, 4.488, 19.99], [-16.896, 6.488, 21.824], [-16.852, 6.491, 18.164], [-11.56, 1.332, 19.956], [-11.578, 3.413, 21.734], [-11.525, 3.427, 18.255], [-13.389, 4.409, 19.957], [-13.364, 6.478, 21.743], [-13.424, 6.492, 18.235], [-8.143, 1.427, 19.994], [-8.046, 3.427, 21.825], [-8.082, 3.423, 18.154], [-9.755, 4.498, 20.013], [-9.836, 6.505, 21.824], [-9.8, 6.466, 18.116], [-0.125, -0.007, 15.876], [-6.182, 0.003, 15.837], [0.156, 3.048, 15.979], [-6.219, 3.035, 16.016], [-1.903, 4.587, 14.789], [-8.099, -1.524, 14.779], [-1.907, 1.556, 14.77], [-8.1, 1.536, 14.776], [-10.479, 1.553, 14.762], [-4.289, 4.604, 14.784], [-10.483, -1.541, 14.776], [-4.288, 1.54, 14.776], [0.007, 4.57, 14.77], [-6.194, -1.576, 14.774], [-0.008, 1.548, 14.77], [-6.193, 1.565, 14.771], [-3.091, 0.009, 14.715], [-9.297, 0.008, 14.705], [-3.103, 3.074, 14.661], [-9.284, 3.074, 14.664], [0.0, 0.0, 13.481], [-6.193, 0.0, 13.481], [0.0, 3.065, 13.481], [-6.193, 3.065, 13.481], [-9.289, 3.065, 12.794], [-3.096, 0.0, 12.794], [-9.289, 0.0, 12.794], [-3.096, 3.065, 12.794], [-11.181, 1.532, 11.556], [-4.988, 4.597, 11.556], [-11.181, -1.532, 11.556], [-4.988, 1.532, 11.556], [-7.398, 1.532, 11.556], [-1.205, 4.597, 11.556], [-7.398, -1.532, 11.556], [-1.205, 1.532, 11.556], [-9.289, 1.532, 11.554], [-3.096, 4.597, 11.554], [-9.289, -1.532, 11.554], [-3.096, 1.532, 11.554], [0.0, 0.0, 11.554], [-6.193, 0.0, 11.554], [0.0, 3.065, 11.554], [-6.193, 3.065, 11.554], [-9.289, 3.065, 10.287], [-3.096, 0.0, 10.287], [-9.289, 0.0, 10.287], [-3.096, 3.065, 10.287], [-6.193, 3.065, 9.657], [0.0, 0.0, 9.657], [-6.193, 0.0, 9.657], [0.0, 3.065, 9.657], [-8.084, 1.532, 8.31], [-1.891, 4.597, 8.31], [-8.084, -1.532, 8.31], [-1.891, 1.532, 8.31], [-4.301, 1.532, 8.31], [-10.494, 1.532, 8.31], [-4.301, 4.597, 8.31], [-10.494, -1.532, 8.31], [-6.193, 1.532, 8.378], [0.0, 4.597, 8.378], [-6.193, -1.532, 8.378], [0.0, 1.532, 8.378], [-9.289, 3.065, 8.378], [-3.096, 0.0, 8.378], [-9.289, 0.0, 8.378], [-3.096, 3.065, 8.378], [-6.193, 3.065, 7.259], [0.0, 0.0, 7.259], [-6.193, 0.0, 7.259], [0.0, 3.065, 7.259]]}}, {"contact_thickness": "12 planes", "contact_strains": [-0.013, -0.0194], "area_A2": 75.92, "weight": 0.5, "values": {"electron_barrier_eV": 1.135, "hole_barrier_eV": 0.241, "work_function_of_slab_underside_eV": 5.466, "vacuum_level_change_on_adding_sheet_eV": -0.645, "rigid_work_of_separation_J_per_m2": 0.499, "spacing_between_outer_planes_A": 2.395}, "largest_force_eV_per_A": 0.036, "structure_from_learned_potential": {"cell_A": [[-0.0, 6.129, 0.0], [-12.386, -3.065, 0.0], [0.0, 0.0, 31.995]], "symbols": ["Mo", "Te", "Te", "Mo", "Te", "Te", "Mo", "Te", "Te", "Mo", "Te", "Te", "Mo", "Te", "Te", "Mo", "Te", "Te", "Mo", "Te", "Te", "O", "O", "O", "O", "O", "O", "O", "O", "O", "O", "O", "O", "Ru", "Ru", "Ru", "Ru", "Ru", "Ru", "Ru", "Ru", "O", "O", "O", "O", "O", "O", "O", "O", "O", "O", "O", "O", "O", "O", "O", "O", "Ru", "Ru", "Ru", "Ru", "Ru", "Ru", "Ru", "Ru", "O", "O", "O", "O", "O", "O", "O", "O", "O", "O", "O", "O", "O", "O", "O", "O", "Ru", "Ru", "Ru", "Ru", "Ru", "Ru", "Ru", "Ru", "O", "O", "O", "O", "O", "O", "O", "O", "O", "O", "O", "O", "O", "O", "O", "O", "Ru", "Ru", "Ru", "Ru", "Ru", "Ru", "Ru", "Ru", "O", "O", "O", "O"], "positions_A": [[-18.762, 2.482, 23.195], [-18.76, 4.538, 24.975], [-18.768, 4.54, 21.434], [-15.23, 2.504, 23.194], [-15.223, 4.538, 24.989], [-15.217, 4.538, 21.364], [-16.981, 5.566, 23.19], [-16.989, 7.601, 24.985], [-16.992, 7.606, 21.384], [-11.683, 2.488, 23.196], [-11.684, 4.539, 24.981], [-11.671, 4.542, 21.426], [-13.462, 5.56, 23.192], [-13.458, 7.603, 24.982], [-13.466, 7.607, 21.404], [-8.162, 2.502, 23.197], [-8.143, 4.536, 24.992], [-8.141, 4.539, 21.381], [-9.904, 5.57, 23.202], [-9.915, 7.604, 24.995], [-9.923, 7.601, 21.372], [0.001, 0.0, 18.922], [-6.191, -0.001, 18.916], [-0.004, 3.063, 18.925], [-6.194, 3.065, 18.927], [-1.914, 4.598, 17.773], [-8.109, -1.533, 17.757], [-1.913, 1.533, 17.747], [-8.106, 1.533, 17.759], [-10.474, 1.531, 17.751], [-4.28, 4.596, 17.766], [-10.475, -1.533, 17.767], [-4.282, 1.533, 17.754], [0.0, 4.594, 17.763], [-6.196, -1.535, 17.767], [-0.004, 1.532, 17.756], [-6.195, 1.532, 17.752], [-3.098, 0.001, 17.632], [-9.291, 0.0, 17.628], [-3.097, 3.065, 17.631], [-9.292, 3.064, 17.629], [0.0, 0.0, 16.468], [-6.193, 0.0, 16.468], [0.0, 3.065, 16.468], [-6.193, 3.065, 16.468], [-9.289, 3.065, 15.754], [-3.096, 0.0, 15.754], [-9.289, 0.0, 15.754], [-3.096, 3.065, 15.754], [-11.181, 1.532, 14.516], [-4.988, 4.597, 14.516], [-11.181, -1.532, 14.516], [-4.988, 1.532, 14.516], [-7.398, 1.532, 14.516], [-1.205, 4.597, 14.516], [-7.398, -1.532, 14.516], [-1.205, 1.532, 14.516], [-9.289, 1.532, 14.521], [-3.096, 4.597, 14.521], [-9.289, -1.532, 14.521], [-3.096, 1.532, 14.521], [0.0, 0.0, 14.521], [-6.193, 0.0, 14.521], [0.0, 3.065, 14.521], [-6.193, 3.065, 14.521], [-9.289, 3.065, 13.271], [-3.096, 0.0, 13.271], [-9.289, 0.0, 13.271], [-3.096, 3.065, 13.271], [-6.193, 3.065, 12.575], [0.0, 0.0, 12.575], [-6.193, 0.0, 12.575], [0.0, 3.065, 12.575], [-8.084, 1.532, 11.331], [-1.891, 4.597, 11.331], [-8.084, -1.532, 11.331], [-1.891, 1.532, 11.331], [-4.301, 1.532, 11.331], [-10.494, 1.532, 11.331], [-4.301, 4.597, 11.331], [-10.494, -1.532, 11.331], [-6.193, 1.532, 11.325], [0.0, 4.597, 11.325], [-6.193, -1.532, 11.325], [0.0, 1.532, 11.325], [-9.289, 3.065, 11.325], [-3.096, 0.0, 11.325], [-9.289, 0.0, 11.325], [-3.096, 3.065, 11.325], [-6.193, 3.065, 10.061], [0.0, 0.0, 10.061], [-6.193, 0.0, 10.061], [0.0, 3.065, 10.061], [-3.096, 3.065, 9.41], [-9.289, 3.065, 9.41], [-3.096, 0.0, 9.41], [-9.289, 0.0, 9.41], [-4.988, 1.532, 8.072], [-11.181, 1.532, 8.072], [-4.988, 4.597, 8.072], [-11.181, -1.532, 8.072], [-1.205, 1.532, 8.072], [-7.398, 1.532, 8.072], [-1.205, 4.597, 8.072], [-7.398, -1.532, 8.072], [-3.096, 1.532, 8.139], [-9.289, 1.532, 8.139], [-3.096, 4.597, 8.139], [-9.289, -1.532, 8.139], [-6.193, 3.065, 8.139], [0.0, 0.0, 8.139], [-6.193, 0.0, 8.139], [0.0, 3.065, 8.139], [-3.096, 3.065, 7.0], [-9.289, 3.065, 7.0], [-3.096, 0.0, 7.0], [-9.289, 0.0, 7.0]]}, "structure_after_dft": {"cell_A": [[-0.0, 6.129, 0.0], [-12.386, -3.065, 0.0], [0.0, 0.0, 31.995]], "symbols": ["Mo", "Te", "Te", "Mo", "Te", "Te", "Mo", "Te", "Te", "Mo", "Te", "Te", "Mo", "Te", "Te", "Mo", "Te", "Te", "Mo", "Te", "Te", "O", "O", "O", "O", "O", "O", "O", "O", "O", "O", "O", "O", "Ru", "Ru", "Ru", "Ru", "Ru", "Ru", "Ru", "Ru", "O", "O", "O", "O", "O", "O", "O", "O", "O", "O", "O", "O", "O", "O", "O", "O", "Ru", "Ru", "Ru", "Ru", "Ru", "Ru", "Ru", "Ru", "O", "O", "O", "O", "O", "O", "O", "O", "O", "O", "O", "O", "O", "O", "O", "O", "Ru", "Ru", "Ru", "Ru", "Ru", "Ru", "Ru", "Ru", "O", "O", "O", "O", "O", "O", "O", "O", "O", "O", "O", "O", "O", "O", "O", "O", "Ru", "Ru", "Ru", "Ru", "Ru", "Ru", "Ru", "Ru", "O", "O", "O", "O"], "positions_A": [[-18.881, 1.555, 23.051], [-18.878, 3.653, 24.814], [-18.894, 3.664, 21.367], [-15.35, 1.647, 23.094], [-15.332, 3.672, 24.89], [-15.341, 3.628, 21.213], [-17.057, 4.69, 23.059], [-17.108, 6.719, 24.871], [-17.066, 6.724, 21.266], [-11.787, 1.566, 23.045], [-11.795, 3.65, 24.819], [-11.764, 3.662, 21.341], [-13.603, 4.672, 23.048], [-13.568, 6.715, 24.852], [-13.616, 6.726, 21.285], [-8.32, 1.647, 23.075], [-8.253, 3.662, 24.889], [-8.282, 3.649, 21.232], [-9.978, 4.714, 23.08], [-10.04, 6.73, 24.89], [-10.012, 6.706, 21.22], [-0.055, -0.005, 18.788], [-6.161, -0.003, 18.778], [0.114, 3.04, 18.969], [-6.246, 3.033, 18.984], [-1.907, 4.595, 17.742], [-8.102, -1.525, 17.72], [-1.907, 1.552, 17.719], [-8.101, 1.536, 17.721], [-10.475, 1.543, 17.707], [-4.284, 4.601, 17.734], [-10.476, -1.532, 17.72], [-4.285, 1.546, 17.716], [0.005, 4.552, 17.735], [-6.195, -1.584, 17.739], [-0.005, 1.562, 17.731], [-6.19, 1.567, 17.731], [-3.095, 0.012, 17.646], [-9.292, 0.008, 17.623], [-3.099, 3.076, 17.599], [-9.287, 3.072, 17.61], [0.0, 0.0, 16.431], [-6.193, 0.0, 16.431], [0.0, 3.065, 16.431], [-6.193, 3.065, 16.431], [-9.289, 3.065, 15.739], [-3.096, 0.0, 15.739], [-9.289, 0.0, 15.739], [-3.096, 3.065, 15.739], [-11.181, 1.532, 14.503], [-4.988, 4.597, 14.503], [-11.181, -1.532, 14.503], [-4.988, 1.532, 14.503], [-7.398, 1.532, 14.503], [-1.205, 4.597, 14.503], [-7.398, -1.532, 14.503], [-1.205, 1.532, 14.503], [-9.289, 1.532, 14.502], [-3.096, 4.597, 14.502], [-9.289, -1.532, 14.502], [-3.096, 1.532, 14.502], [0.0, 0.0, 14.502], [-6.193, 0.0, 14.502], [0.0, 3.065, 14.502], [-6.193, 3.065, 14.502], [-9.289, 3.065, 13.254], [-3.096, 0.0, 13.254], [-9.289, 0.0, 13.254], [-3.096, 3.065, 13.254], [-6.193, 3.065, 12.564], [0.0, 0.0, 12.564], [-6.193, 0.0, 12.564], [0.0, 3.065, 12.564], [-8.084, 1.532, 11.316], [-1.891, 4.597, 11.316], [-8.084, -1.532, 11.316], [-1.891, 1.532, 11.316], [-4.301, 1.532, 11.316], [-10.494, 1.532, 11.316], [-4.301, 4.597, 11.316], [-10.494, -1.532, 11.316], [-6.193, 1.532, 11.314], [0.0, 4.597, 11.314], [-6.193, -1.532, 11.314], [0.0, 1.532, 11.314], [-9.289, 3.065, 11.314], [-3.096, 0.0, 11.314], [-9.289, 0.0, 11.314], [-3.096, 3.065, 11.314], [-6.193, 3.065, 10.048], [0.0, 0.0, 10.048], [-6.193, 0.0, 10.048], [0.0, 3.065, 10.048], [-3.096, 3.065, 9.416], [-9.289, 3.065, 9.416], [-3.096, 0.0, 9.416], [-9.289, 0.0, 9.416], [-4.988, 1.532, 8.071], [-11.181, 1.532, 8.071], [-4.988, 4.597, 8.071], [-11.181, -1.532, 8.071], [-1.205, 1.532, 8.071], [-7.398, 1.532, 8.071], [-1.205, 4.597, 8.071], [-7.398, -1.532, 8.071], [-3.096, 1.532, 8.142], [-9.289, 1.532, 8.142], [-3.096, 4.597, 8.142], [-9.289, -1.532, 8.142], [-6.193, 3.065, 8.142], [0.0, 0.0, 8.142], [-6.193, 0.0, 8.142], [0.0, 3.065, 8.142], [-3.096, 3.065, 7.024], [-9.289, 3.065, 7.024], [-3.096, 0.0, 7.024], [-9.289, 0.0, 7.024]]}}], "run_times": ["starting structure from the learned potential PET-MAD, 2 runs (93 to 117 atoms): 51 to 59 s each on 16 vCPUs (AMD EPYC).", "r²SCAN+rVV10 relaxation in our DFT code (93 atoms): 4,026 s on 16 vCPUs (Intel Xeon).", "r²SCAN+rVV10 single point in our DFT code, 2 runs (93 to 117 atoms): 189 to 241 s each on 60 vCPUs (AMD EPYC).", "r²SCAN+rVV10 single points on the whole and its two parts in our DFT code (93 atoms): 419 s on 16 vCPUs (Intel Xeon).", "r²SCAN+rVV10 relaxation in our DFT code (117 atoms): 1,190 s on 60 vCPUs (AMD EPYC).", "r²SCAN+rVV10 single points on the whole and its two parts in our DFT code (117 atoms): 212 s on 60 vCPUs (AMD EPYC)."]}